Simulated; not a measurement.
{"series": "Cu through openings in monolayer 1H-MoTe₂", "what_changes": "the opening", "about": "These values are gathered from the members' own records, and the series may have further members that aren't given here. A pair of members is compared in the methods that have both. The methods disagree on it if two put it in opposite orders, each by more than any stated margin, and it's otherwise too close to tell if one is within that margin. Signs are counted likewise. A percentage is null where the mean size is within the margin. Agreement between methods doesn't show that they're right.", "quantities": [{"quantity": "the barrier for one neutral atom to pass through, from where it lands on the upper face (0 where it falls into the opening; a low one can hide a deep trap, as it leaves out the energy to get away), in eV", "methods_and_checks": ["Plane-wave PAW DFT in our DFT code, on a neutral, free-standing sheet. r²SCAN+rVV10 (in TaS₂ and NbS₂, rev-vdW-DF2) relaxed the minima and paths, which the learned potential PET-MAD-S 1.6 proposed, and the other functionals are single points at its structures. The barriers are unchecked, as we found no measured one for a metal's passage through a known opening. Against related measurements, mostly on supported sheets or bulk crystals, r²SCAN+rVV10 missed two of our marks. Taking a top under the free atom's energy plus 0.3 eV as passable, it gave 4 of 5 reported outcomes (3 of them inferred with DFT's help), but not the only one that was blocked, Au at bilayer silica. For K on graphene it gave a binding 46% (0.46 eV) stronger, and a height just over 7% lower, than those on graphite, against marks of 25% and 7%. It met our marks on 6 bond lengths in graphene's holes (1.2% off on average; 4 are EXAFS fits of N-doped carbon powders) and on adatoms' sites and magnetism (5 of 6 right, but not Co's site). The search can miss a lower path or minimum. A second one, with other random starts and twice the effort, moved 5 of 58 random cases' barriers by over 0.1 eV: one down by 0.4 eV (53%), and four up by 8 to 14%. Another learned potential led DFT to a barrier over 0.1 eV lower in 2 of 27 (by 4 to 5%), and to such a deeper minimum in 1 of 28 (by 7% of its binding). Cells about twice as large moved 10 barriers by 0.05 eV on average (1.5% of their mean, but 45% of the smallest), and their binding energies by up to 7%, though the cases that depend most on the k-mesh weren't among them. In 4 cases VASP, on the same structures, differed by up to 0.02 eV in the barrier (at most 8%) and up to 0.13 eV in the binding energy (29% of that one)."], "members": [{"member": "O in place of one Te of the upper face", "r²SCAN+rVV10": 0.76, "HSE06+rVV10": 0.99, "rev-vdW-DF2": 0.82, "RPBE": 0.95}, {"member": "no defect", "note": "A trap lies on the path, out of which the atom has to climb about 1.0 eV in r²SCAN+rVV10, more than the barrier from above.", "r²SCAN+rVV10": 0.59, "HSE06+rVV10": 0.51, "rev-vdW-DF2": 0.66, "RPBE": 0.7}, {"member": "one Mo vacancy", "note": "From above the atom relaxes as far as it does from below, so no barrier was found on the way in. What holds it back is the depth of its minimum. In r²SCAN+rVV10 the opening holds the atom 2.9 eV more tightly than the perfect sheet does, so getting away costs more than passing.", "r²SCAN+rVV10": 0.0}, {"member": "one Te vacancy in the upper face", "note": "The highest hop stays outside the sheet, on one face, so the crossing itself is easier than the barrier.", "r²SCAN+rVV10": 2.11, "HSE06+rVV10": 1.87, "rev-vdW-DF2": 2.15, "RPBE": 1.97}, {"member": "two Te vacancies, one in each face and as close as they can be", "note": "In r²SCAN+rVV10 the opening holds the atom 1.4 eV more tightly than the perfect sheet does, so getting away costs more than passing.", "r²SCAN+rVV10": 0.77, "HSE06+rVV10": 0.86, "rev-vdW-DF2": 0.89, "RPBE": 0.96}], "agreement": {"margin": 0.1, "all methods": {"on_each_member's_sign": {"agree": 4, "disagree": 0}, "on_each_pair's_order": {"agree": 5, "disagree": 0, "too_close_to_tell": 1}}, "HSE06+rVV10 against r²SCAN+rVV10": {"on_each_member's_sign": {"agree": 4, "disagree": 0}, "on_each_pair's_order": {"agree": 5, "disagree": 0, "too_close_to_tell": 1}, "mean_difference": 0.0, "mean_absolute_difference_as_percent_of_the_mean_size": 15.1, "mean_absolute_difference_in_changes_between_members_as_percent_of_their_mean_size": 34.6}, "rev-vdW-DF2 against r²SCAN+rVV10": {"on_each_member's_sign": {"agree": 4, "disagree": 0}, "on_each_pair's_order": {"agree": 5, "disagree": 0, "too_close_to_tell": 1}, "mean_difference": 0.0725, "mean_absolute_difference_as_percent_of_the_mean_size": 6.9, "mean_absolute_difference_in_changes_between_members_as_percent_of_their_mean_size": 5.5}, "RPBE against r²SCAN+rVV10": {"on_each_member's_sign": {"agree": 4, "disagree": 0}, "on_each_pair's_order": {"agree": 5, "disagree": 0, "too_close_to_tell": 1}, "mean_difference": 0.0875, "mean_absolute_difference_as_percent_of_the_mean_size": 14.9, "mean_absolute_difference_in_changes_between_members_as_percent_of_their_mean_size": 23.4}}}, {"quantity": "the atom's binding energy in the deepest minimum that was found at the opening with the sheet's atoms in their places, from the free atom (positive where it binds), in eV", "methods_and_checks": ["Plane-wave PAW DFT in our DFT code, on a neutral, free-standing sheet. r²SCAN+rVV10 (in TaS₂ and NbS₂, rev-vdW-DF2) relaxed the minima and paths, which the learned potential PET-MAD-S 1.6 proposed, and the other functionals are single points at its structures. The barriers are unchecked, as we found no measured one for a metal's passage through a known opening. Against related measurements, mostly on supported sheets or bulk crystals, r²SCAN+rVV10 missed two of our marks. Taking a top under the free atom's energy plus 0.3 eV as passable, it gave 4 of 5 reported outcomes (3 of them inferred with DFT's help), but not the only one that was blocked, Au at bilayer silica. For K on graphene it gave a binding 46% (0.46 eV) stronger, and a height just over 7% lower, than those on graphite, against marks of 25% and 7%. It met our marks on 6 bond lengths in graphene's holes (1.2% off on average; 4 are EXAFS fits of N-doped carbon powders) and on adatoms' sites and magnetism (5 of 6 right, but not Co's site). The search can miss a lower path or minimum. A second one, with other random starts and twice the effort, moved 5 of 58 random cases' barriers by over 0.1 eV: one down by 0.4 eV (53%), and four up by 8 to 14%. Another learned potential led DFT to a barrier over 0.1 eV lower in 2 of 27 (by 4 to 5%), and to such a deeper minimum in 1 of 28 (by 7% of its binding). Cells about twice as large moved 10 barriers by 0.05 eV on average (1.5% of their mean, but 45% of the smallest), and their binding energies by up to 7%, though the cases that depend most on the k-mesh weren't among them. In 4 cases VASP, on the same structures, differed by up to 0.02 eV in the barrier (at most 8%) and up to 0.13 eV in the binding energy (29% of that one)."], "members": [{"member": "O in place of one Te of the upper face", "r²SCAN+rVV10": 1.86, "HSE06+rVV10": 1.68, "rev-vdW-DF2": 1.37, "RPBE": 0.75}, {"member": "no defect", "r²SCAN+rVV10": 2.14, "HSE06+rVV10": 1.68, "rev-vdW-DF2": 1.58, "RPBE": 0.84}, {"member": "one Mo vacancy", "r²SCAN+rVV10": 4.69, "HSE06+rVV10": 4.32, "rev-vdW-DF2": 4.11, "RPBE": 3.45}, {"member": "one Te vacancy in the upper face", "r²SCAN+rVV10": 3.74, "HSE06+rVV10": 3.54, "rev-vdW-DF2": 3.31, "RPBE": 2.68}, {"member": "two Te vacancies, one in each face and as close as they can be", "r²SCAN+rVV10": 3.14, "HSE06+rVV10": 2.99, "rev-vdW-DF2": 2.71, "RPBE": 2.13}], "agreement": {"margin": 0.1, "all methods": {"on_each_member's_sign": {"agree": 5, "disagree": 0}, "on_each_pair's_order": {"agree": 9, "disagree": 0, "too_close_to_tell": 1}}, "HSE06+rVV10 against r²SCAN+rVV10": {"on_each_member's_sign": {"agree": 5, "disagree": 0}, "on_each_pair's_order": {"agree": 9, "disagree": 0, "too_close_to_tell": 1}, "mean_difference": -0.272, "mean_absolute_difference_as_percent_of_the_mean_size": 8.7, "mean_absolute_difference_in_changes_between_members_as_percent_of_their_mean_size": 11.2}, "rev-vdW-DF2 against r²SCAN+rVV10": {"on_each_member's_sign": {"agree": 5, "disagree": 0}, "on_each_pair's_order": {"agree": 10, "disagree": 0}, "mean_difference": -0.498, "mean_absolute_difference_as_percent_of_the_mean_size": 16.0, "mean_absolute_difference_in_changes_between_members_as_percent_of_their_mean_size": 5.9}, "RPBE against r²SCAN+rVV10": {"on_each_member's_sign": {"agree": 5, "disagree": 0}, "on_each_pair's_order": {"agree": 9, "disagree": 0, "too_close_to_tell": 1}, "mean_difference": -1.14, "mean_absolute_difference_as_percent_of_the_mean_size": 36.7, "mean_absolute_difference_in_changes_between_members_as_percent_of_their_mean_size": 10.5}}}]}